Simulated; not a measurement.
{"material": "amorphous SiO₂/largely crystalline HfO₂ with an oxide layer of 75% Sn and 25% Na", "family": "dipole layers between amorphous silica and largely crystalline hafnia", "design": {"dopant": "Na", "codopant": "Sn", "share": 75}, "added_cations_1e14_per_cm2": {"Na": 1.81, "Sn": 5.44}, "method": "Learned potentials made this structure. NEP89 quenched the two films, and PET-MAD relaxed them, and then, with every mass set to 25 u, melted the middle of the stack at 5000 K, held it at 3200 K for 4.5 ps, cooled it to 1400 K in 9 ps and then to 100 K, and relaxed it. r²SCAN at 500 eV (PAW, Γ point, dipole correction) then relaxed it for up to 12 steps, towards 0.12 eV/Å. Atoms tagged 0 stayed where the potentials put them, and those tagged 2 moved as one body. The undoped stacks' and crystalline oxides' values were calculated beforehand in the DFT code, with the same PAW files. A threshold shift is the vacuum step of a blank, which is the same stack with a layer of HfO₂, less this stack's.", "check_against_measurements": "This method missed its check: for six elements, differences between mean shifts were 0.32 V off, where 0.25 was allowed and predicting no change gives 0.44. That supports a large change's direction, and not its size. The other quantities are unchecked. No measured shift was compared for Na. No measured shift was compared for Sn.", "limits": "There is no silicon channel, gate metal or fixed charge, and the layer was put at the interface by hand. The potentials have no explicit long-range electrostatics. PET-MAD's energies favour large dipoles more than r²SCAN's do, so it probably exaggerates differences between layers. The slab's free faces can set its gap. The melt's height is fixed by an assumed volume for each oxide, which the added thickness mostly repeats.", "note": "This is one small glass. Its step scatters from glass to glass by 0.6 to 1.2 V, depending on the layer, so only the mean of many is a prediction. A state's shares are as the DFT code divides it among the atoms, and another division would give other shares.", "zero_of_the_shifts": "The blank only adds HfO₂ to HfO₂, which should shift nothing, yet its vacuum step lies 0.26 ± 0.05 V from that of the stack with no layer, for an unknown cause. So the zero of these shifts is unsure by about that much, and those from the blank were mostly more negative than the measured ones.", "threshold_shift_of_all_cells_V": {"mean": -0.454, "standard_error": 0.077, "cells": 123, "mean_from_the_stack_with_no_layer": -0.196}, "r2SCAN": {"vacuum_step_hafnia_less_silica_eV": -1.163, "slab_gap_eV": 2.622, "highest_filled_state_shares": {"O": 0.95, "Si": 0.0, "Hf": 0.05, "Sn": 0.0, "Na": 0.0}, "lowest_empty_state_shares": {"O": 0.57, "Si": 0.04, "Hf": 0.02, "Sn": 0.36, "Na": 0.01}, "threshold_shift_V": -0.661, "largest_force_left_eV_per_angstrom": 0.132, "dopants": {"Na": {"effective_coordination_number": 4.29, "oxygen_bond_angstrom": 2.467, "share_of_its_oxygens_on_Si": 0.0, "share_of_its_oxygens_on_Hf": 1.0}, "Sn": {"effective_coordination_number": 4.5, "oxygen_bond_angstrom": 2.002, "share_of_its_oxygens_on_Si": 0.43, "share_of_its_oxygens_on_Hf": 0.33}}, "Si_O_Si_bridges": 43, "oxygens_on_one_Si": 10, "O_O_bonds": 0}, "structure_from_the_learned_potentials": {"cell_angstrom": [10.5, 10.5, 29.0], "elements": "O Si O O O O O O Si Si O O O Si O O O Si O O Si O O O Si Si O Si Si Si Si O O O O O O Si Si O Si O Si O O O O O Si Si O O O Si O O O Si O O Si O Si O O Si Si O O O O O Hf O O O Hf O O O O O O O O O Hf O Hf O O O O O O O Hf O O O O O Hf O Hf O O O Hf O Hf Hf Hf O O O Hf O Hf Hf O O O Hf Hf O Hf O Hf O O Hf O O O Hf O Hf Hf Hf O Hf O O O Sn O Na O Sn O O O O Na O Sn Sn Sn O O Sn O O O", "tags": "110000110001111101010001101100011000100010010101110001001001010101101000212111222211222212122122111221111212222212121111211221222122111112122111111111111111111111111", "positions_angstrom": [[1.716, 4.635, 11.581], [0.82, 1.121, 9.366], [7.84, 9.416, 5.712], [8.157, 5.403, 7.501], [1.144, 0.239, 5.958], [3.814, 4.537, 5.699], [6.986, 9.081, 10.386], [6.828, 0.962, 9.717], [5.002, 1.686, 6.234], [2.759, 5.348, 6.662], [5.724, 2.92, 5.488], [5.217, 1.565, 12.492], [4.554, 10.071, 9.87], [5.008, 0.281, 13.473], [7.116, 4.802, 11.865], [4.829, 6.542, 12.383], [7.448, 3.324, 9.009], [8.538, 5.529, 11.403], [1.737, 1.59, 8.08], [3.886, 9.812, 12.771], [8.158, 5.497, 5.873], [0.932, 2.723, 5.76], [3.029, 6.828, 6.08], [9.13, 4.922, 9.999], [8.312, 8.523, 11.086], [9.995, 9.21, 8.764], [9.69, 8.659, 10.238], [1.366, 3.035, 11.646], [6.322, 9.556, 6.278], [4.019, 7.942, 6.696], [8.679, 4.283, 8.551], [5.302, 5.598, 10.037], [7.933, 6.979, 11.128], [1.177, 5.092, 6.56], [6.14, 9.698, 7.896], [0.122, 8.522, 5.715], [0.426, 2.666, 12.93], [4.744, 5.787, 8.558], [5.435, 4.437, 5.942], [9.903, 0.354, 8.813], [5.593, 5.313, 11.625], [5.652, 0.36, 5.617], [0.051, 3.935, 6.338], [4.585, 4.141, 12.197], [9.838, 3.474, 7.733], [5.016, 2.782, 10.131], [8.956, 8.503, 7.751], [1.587, 0.041, 10.32], [10.138, 1.797, 14.068], [6.2, 2.312, 9.125], [4.578, 7.365, 8.132], [5.369, 8.294, 5.864], [9.338, 4.465, 5.384], [8.14, 10.118, 13.75], [8.583, 6.984, 5.473], [2.973, 9.179, 6.605], [0.6, 2.445, 10.315], [1.333, 9.26, 6.562], [5.412, 1.902, 7.779], [2.824, 2.269, 11.7], [9.041, 8.372, 6.13], [8.702, 9.58, 15.179], [1.845, 1.586, 6.461], [8.803, 1.083, 13.44], [5.596, 4.886, 7.505], [4.4, 2.627, 11.618], [6.102, 10.041, 9.464], [3.397, 1.702, 6.051], [9.597, 2.624, 15.387], [3.217, 5.222, 8.244], [0.969, 8.95, 8.119], [6.674, 5.241, 5.244], [6.406, 7.677, 23.33], [2.224, 9.509, 16.404], [10.362, 5.938, 23.703], [1.782, 7.624, 18.319], [8.03, 9.274, 18.34], [9.296, 2.32, 20.047], [2.304, 9.434, 23.75], [5.108, 9.426, 23.7], [2.622, 4.179, 21.926], [10.403, 4.19, 21.74], [4.57, 8.391, 15.243], [6.448, 2.388, 19.374], [2.304, 5.929, 23.744], [7.878, 0.68, 21.939], [6.404, 0.678, 23.326], [7.55, 9.431, 23.756], [10.488, 4.027, 19.658], [10.409, 0.681, 21.743], [6.568, 4.666, 17.76], [10.354, 2.442, 23.694], [2.628, 0.679, 21.935], [0.532, 7.949, 15.351], [5.159, 7.671, 21.741], [7.881, 7.684, 21.945], [2.624, 9.478, 18.537], [4.376, 8.492, 17.918], [9.131, 5.746, 15.713], [5.152, 4.176, 21.734], [2.298, 2.434, 23.745], [9.654, 10.457, 17.679], [5.446, 0.714, 19.623], [9.356, 7.634, 18.187], [2.715, 2.365, 18.56], [10.411, 7.695, 21.75], [1.533, 0.749, 18.18], [7.875, 4.185, 21.933], [3.742, 5.928, 22.217], [7.545, 2.431, 23.745], [8.993, 5.934, 22.229], [1.154, 4.183, 23.323], [2.663, 5.709, 18.295], [5.157, 0.673, 21.738], [1.167, 9.425, 19.957], [5.107, 5.922, 23.695], [5.4, 7.759, 19.574], [6.647, 0.003, 17.391], [0.224, 7.563, 19.665], [7.985, 5.952, 18.411], [5.103, 2.429, 23.692], [2.548, 7.641, 10.77], [8.611, 9.095, 12.562], [1.16, 7.684, 23.333], [1.155, 0.683, 23.328], [4.01, 6.115, 19.809], [3.744, 9.43, 22.222], [7.55, 5.927, 23.754], [8.988, 2.434, 22.22], [6.573, 5.983, 19.909], [10.36, 9.442, 23.714], [3.739, 2.43, 22.215], [3.987, 2.273, 20.115], [3.91, 4.029, 18.209], [6.565, 9.476, 19.807], [4.949, 9.962, 16.461], [9.261, 4.248, 18.006], [6.4, 4.178, 23.322], [0.028, 0.663, 19.621], [8.997, 9.434, 22.234], [2.629, 7.682, 21.938], [5.53, 4.201, 19.444], [1.312, 2.475, 19.967], [9.228, 5.861, 20.096], [9.645, 5.649, 12.569], [0.098, 9.843, 15.97], [3.169, 6.222, 16.452], [5.5, 6.405, 16.204], [6.514, 10.146, 13.684], [2.866, 6.176, 12.04], [3.972, 9.463, 20.143], [4.572, 0.718, 14.97], [9.152, 9.55, 20.066], [0.658, 0.66, 14.628], [7.697, 2.458, 17.415], [4.079, 0.7, 18.014], [3.092, 9.501, 10.992], [10.343, 4.213, 16.298], [10.443, 6.312, 14.26], [6.828, 7.618, 17.947], [1.202, 5.707, 19.758], [2.668, 7.788, 15.372], [1.352, 3.944, 17.8], [1.1, 4.851, 14.938], [1.955, 6.995, 13.585]]}, "structure_after_r2SCAN": {"cell_angstrom": [10.5, 10.5, 29.0], "elements": "O Si O O O O O O Si Si O O O Si O O O Si O O Si O O O Si Si O Si Si Si Si O O O O O O Si Si O Si O Si O O O O O Si Si O O O Si O O O Si O O Si O Si O O Si Si O O O O O Hf O O O Hf O O O O O O O O O Hf O Hf O O O O O O O Hf O O O O O Hf O Hf O O O Hf O Hf Hf Hf O O O Hf O Hf Hf O O O Hf Hf O Hf O Hf O O Hf O O O Hf O Hf Hf Hf O Hf O O O Sn O Na O Sn O O O O Na O Sn Sn Sn O O Sn O O O", "tags": "110000110001111101010001101100011000100010010101110001001001010101101000212111222211222212122122111221111212222212121111211221222122111112122111111111111111111111111", "positions_angstrom": [[1.646, 4.574, 11.519], [0.796, 1.121, 9.338], [7.84, 9.416, 5.712], [8.157, 5.403, 7.501], [1.144, 0.239, 5.958], [3.814, 4.537, 5.699], [6.95, 9.118, 10.41], [6.815, 0.972, 9.718], [5.002, 1.686, 6.234], [2.759, 5.348, 6.662], [5.724, 2.92, 5.488], [5.167, 1.459, 12.381], [4.518, 10.1, 9.79], [4.971, 0.128, 13.286], [7.001, 4.893, 11.887], [4.587, 6.458, 12.363], [7.448, 3.324, 9.009], [8.408, 5.517, 11.29], [1.737, 1.59, 8.08], [3.831, 9.684, 12.602], [8.158, 5.497, 5.873], [0.932, 2.723, 5.76], [3.029, 6.828, 6.08], [9.145, 4.812, 10.018], [8.253, 8.389, 10.968], [9.995, 9.21, 8.764], [9.672, 8.676, 10.238], [1.336, 2.978, 11.568], [6.322, 9.556, 6.278], [4.019, 7.942, 6.696], [8.679, 4.283, 8.551], [5.234, 5.571, 10.047], [7.853, 6.881, 10.672], [1.177, 5.092, 6.56], [6.14, 9.698, 7.896], [0.122, 8.522, 5.715], [0.423, 2.525, 12.841], [4.744, 5.787, 8.558], [5.435, 4.437, 5.942], [9.903, 0.354, 8.813], [5.438, 5.267, 11.638], [5.652, 0.36, 5.617], [0.051, 3.935, 6.338], [4.566, 4.026, 12.235], [9.838, 3.474, 7.733], [5.005, 2.803, 10.096], [8.956, 8.503, 7.751], [1.534, 0.042, 10.308], [10.041, 1.577, 13.828], [6.199, 2.32, 9.116], [4.578, 7.365, 8.132], [5.369, 8.294, 5.864], [9.338, 4.465, 5.384], [8.074, 9.898, 13.535], [8.583, 6.984, 5.473], [2.973, 9.179, 6.605], [0.542, 2.447, 10.245], [1.333, 9.26, 6.562], [5.412, 1.902, 7.779], [2.791, 2.222, 11.592], [9.041, 8.372, 6.13], [8.544, 9.504, 15.022], [1.845, 1.586, 6.461], [8.872, 0.746, 13.038], [5.596, 4.886, 7.505], [4.368, 2.569, 11.561], [6.085, 10.06, 9.454], [3.397, 1.702, 6.051], [9.268, 2.418, 14.998], [3.217, 5.222, 8.244], [0.969, 8.95, 8.119], [6.674, 5.241, 5.244], [5.869, 7.172, 23.026], [2.171, 9.202, 16.121], [9.825, 5.433, 23.4], [1.312, 7.156, 17.964], [7.515, 8.816, 18.115], [8.778, 1.862, 19.739], [1.767, 8.93, 23.447], [4.572, 8.921, 23.396], [2.086, 3.674, 21.623], [9.866, 3.685, 21.436], [4.295, 7.995, 14.99], [5.923, 1.92, 19.176], [1.768, 5.424, 23.441], [7.341, 0.175, 21.635], [5.867, 0.173, 23.023], [7.013, 8.926, 23.453], [9.99, 3.551, 19.349], [9.872, 0.176, 21.44], [6.079, 4.172, 17.504], [9.817, 1.937, 23.39], [2.091, 0.174, 21.632], [0.213, 7.853, 15.347], [4.622, 7.166, 21.438], [7.344, 7.179, 21.642], [2.185, 8.976, 18.273], [3.922, 7.996, 17.677], [8.576, 5.524, 15.492], [4.615, 3.671, 21.43], [1.761, 1.929, 23.442], [9.029, 10.146, 17.506], [4.956, 0.222, 19.332], [8.876, 7.183, 17.931], [2.223, 1.871, 18.197], [9.874, 7.19, 21.447], [0.921, 0.21, 17.677], [7.338, 3.68, 21.63], [3.206, 5.424, 21.913], [7.008, 1.926, 23.441], [8.456, 5.429, 21.926], [0.618, 3.678, 23.02], [2.196, 5.208, 17.964], [4.621, 0.168, 21.435], [0.666, 8.966, 19.618], [4.57, 5.417, 23.392], [4.918, 7.264, 19.301], [6.068, -0.412, 17.314], [-0.254, 7.084, 19.367], [7.475, 5.488, 18.147], [4.566, 1.924, 23.389], [2.462, 7.607, 10.602], [8.505, 8.655, 12.546], [0.624, 7.179, 23.03], [0.618, 0.178, 23.024], [3.51, 5.581, 19.499], [3.207, 8.925, 21.918], [7.013, 5.422, 23.451], [8.451, 1.93, 21.916], [6.076, 5.495, 19.645], [9.823, 8.937, 23.411], [3.202, 1.925, 21.912], [3.428, 1.772, 19.802], [3.404, 3.503, 17.895], [6.067, 8.955, 19.6], [4.433, 9.564, 16.189], [8.778, 3.825, 17.686], [5.864, 3.674, 23.018], [-0.516, 0.192, 19.332], [8.46, 8.93, 21.93], [2.092, 7.177, 21.635], [5.007, 3.728, 19.17], [0.786, 1.928, 19.562], [8.735, 5.358, 19.798], [9.479, 5.77, 12.455], [-0.133, 9.787, 15.951], [2.923, 5.782, 16.208], [5.22, 5.956, 15.804], [6.469, 9.995, 13.394], [2.631, 6.206, 11.948], [3.464, 8.979, 19.858], [4.516, 0.461, 14.795], [8.651, 9.051, 19.805], [0.537, 0.549, 14.6], [7.215, 1.961, 17.265], [3.53, 0.246, 17.769], [3.04, 9.453, 10.839], [9.854, 3.984, 16.01], [9.944, 6.365, 14.255], [6.354, 7.15, 17.674], [0.715, 5.233, 19.424], [2.381, 7.397, 15.25], [0.86, 3.498, 17.462], [0.658, 4.948, 14.921], [1.619, 6.963, 13.439]]}, "run_times": ["melt and quench of 2 cells with the learned potential PET-MAD, 64 runs (165 atoms): 2,116 to 9,102 s each on 4 vCPUs (AMD EPYC, Intel Xeon).", "r²SCAN relaxation, 128 runs (165 atoms): 138 to 1,027 s each on 16 vCPUs (AMD EPYC, Intel Xeon).", "HSE06 single point, 4 runs (165 atoms): 750 to 912 s each on 16 vCPUs (Intel Xeon)."]}